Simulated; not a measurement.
{"film": "amorphous Ga₂O₃", "defect": "an added H₂ molecule", "series": "H₂ molecules in amorphous Ga₂O₃, from site to site", "method": "Plane-wave PAW DFT in our DFT code, at the one k-point (¼, ¼, ¼) and at the film's own fixed lattice. r²SCAN found the structures, with the middle of a smooth cutoff at 330 eV in the searches and then at 540 eV. HSE06, DD-PBE0 and HISS are single points at those structures, at 510 eV. DD-PBE0 has 1/ε∞ = 0.307 of exact exchange, by the film's calculated ε∞, and HISS is a double range-separated hybrid. An even number of electrons was relaxed without spin, and then tested for a lower magnetic state in r²SCAN, but in the hybrids only at saddles with a narrow gap. \"HSE06, relaxed\" is no single point, but has each structure converged again in HSE06. At each charge DFT relaxed starting structures about the site, and for a full shell that stayed there a learned potential proposed more. The lowest form at the site was taken, which needn't be the lowest in the cell. Where hops were searched, it then settled, step by step, into any lower minimum that it reaches with its electrons kept, either over less than 0.2 eV or, if that minimum is no hop away, by a way no higher than its lowest hop. Values are for the settled form unless they say otherwise. Only intact H₂ was searched, and a split pair may lie lower. Its turning is treated as a harmonic vibration, which is crude in a wide void. A formation energy has the Fermi level at the conduction edge, counts O from ½O₂ and H from ½H₂ at rest, and has Kumagai and Oba's correction for a charge's images. A level (q/q′) is the Fermi level at which those charges tie. Levels are counted from the same method's conduction edge in the perfect cell, with its atoms at rest, so a negative one is in the gap and a positive one in the band. That edge is at Γ, from a 2×2×2 mesh. Electrons that spread over more than a quarter of the atoms are the band's, and give no value. Atoms' shares and charges, lengths and harmonic wavenumbers are r²SCAN's. A free energy adds the ideal gas and three modes for each atom that comes or goes, and no other change in the film's vibrations or edges. To see whether the glass itself had relaxed, each full shell's form was undone, with any missing O put back in the best of up to 25 holes. A form one hop away wasn't, and may include such a gain. It's the end of one of the lowest few hops, and others may end lower. In, Ga and Zn count as bonded to O within 2.65, 2.35 and 2.5 Å, and to H within 2.45, 2.2 and 2.25. A bond to O is broken or made if it passes that by 0.15 Å on both sides. Coordinates are in Å from the O, the vacant site, the H or the middle of two H.", "film's_making": "The film is modelled by 8 cubic, periodic and stoichiometric cells of 180 atoms, with no surface and no hydrogen of their own. A learned potential cooled each from a melt, at 10 K/ps from 1,900 to 700 K, at no pressure. r²SCAN relaxed the cells to zero pressure, though a cube keeps a shear stress of about 1 GPa, and aged them: it put a vacancy (neutral, and +2) or a proton at each O, or a hydride beside each metal atom, relaxed, undid that and relaxed again, and kept any form that was over 0.04 eV lower with no O–O or metal–metal bond. A wider search can still find lower ones. A sputtered or ALD film isn't made so, and its structure may differ.", "known_errors": "At 34 sites r²SCAN's search was repeated with twice the effort and another seed. Of their 60 forms, 49 kept their energy within 0.05 eV. Seven came out lower, by up to 0.4 eV (about 30% of r²SCAN's gap), and four higher, by up to 0.75. Forms in five compositions were relaxed again in cells eight times as large, in r²SCAN at the lower cutoff and with no new search. Some bare vacancies then gave their electrons to the band, and fell by 0.4 to 1.5 eV (30% of r²SCAN's gap or more), so the small cell can hold forms that a film wouldn't. They were all three neutral ones whose filled level lay within 0.3 eV of the conduction edge, three of 13 from there to 0.7, and seven of nine at +1 within 0.6, but none of 13 deeper forms. With electrons kept at the defect, 39 levels moved by 0.05 eV (root mean square; 4% of that gap), and 81 formation energies by 0.06, but 20 others, in which more than five atoms move over 0.5 Å, by 0.18 (15%). At the same structures, 16 r²SCAN levels differed in VASP by 0.04 eV, and 40 formation energies by 0.07 (root mean squares; 3 and 5% of the gap). From each method's conduction edge, 29 levels lay on average 0.57 eV higher in r²SCAN than in the RPA with G₀W₀'s edge, and 0.40 higher in HSE06 (19 and 14% of G₀W₀'s gap). DD-PBE0's and HISS's differed from the RPA's by 2 and 5% of it (root mean squares), though their gaps are 17% wider.", "lab_check": "We found no measured energy of H₂ in such a film, so that is unchecked. In crystalline ZnO, r²SCAN's harmonic H–H stretch was 1.4% under the one that measured lines imply.", "cell": {"atoms": "Ga72 O108", "side_Å": 12.87, "film's_density_g/cm³": 5.26}, "site": "cell 5, site 94, an O that was chosen beside its cell's widest void", "cell's_gap_eV": {"r²SCAN": 2.28, "HSE06": 3.43, "DD-PBE0": 4.73, "HISS": 4.48, "HSE06, relaxed": 3.5}, "charges": [{"charge": "0", "starting_structures": "31, of which 6 went to another place or bonding", "hydrogen_is": "H₂", "hydrogen": [{"nearest_O_Å": 2.562, "other_H_Å": 0.746, "Bader_charge_e": -0.04}, {"nearest_O_Å": 2.237, "other_H_Å": 0.746, "Bader_charge_e": 0.03}], "from_the_chosen_site_Å": 2.81, "film's_change": {"furthest_move": "O by 0.10 Å"}, "atoms_within_3.5_Å_xyz": "H -0.18 0.24 0.22; H 0.18 -0.24 -0.22; O 0.96 -2.07 -1.24; O -2.21 1.79 -0.05; O 0.37 1.47 2.41; O 1.45 1.67 -1.88; O -1.29 -1.10 2.49; O -2.11 -0.70 -2.12; O 1.51 -1.46 2.26; Ga 1.80 0.34 2.62; Ga -2.76 0.95 -1.64; Ga -0.15 -3.34 -0.72; Ga -0.04 -2.49 2.43", "H's_wavenumbers_cm⁻¹": [4339, 461, 421, 384, 282, 216], "formation_energy_eV": {"r²SCAN": 0.02, "HSE06": 0.09, "DD-PBE0": 0.07, "HISS": 0.03, "HSE06, relaxed": 0.09}, "to_add_for_a_free_energy_eV": {"for its H, against 0.05 bar of H₂": {"100 °C": 0.56, "250 °C": 0.76, "400 °C": 0.95}}}], "note_on_the_runs": "A run of rough relaxations has up to four, with the time of all and the steps of the longest.", "run_times": ["rough r²SCAN relaxations of a search, in our DFT code, 11 runs (180 to 182 atoms): 52 to 704 s each on 8 vCPUs (AMD EPYC, Intel Xeon).", "relaxations with a learned potential, and not DFT (182 atoms): 7 s on one shared H100.", "r²SCAN relaxation and single point, in our DFT code (182 atoms): 350 s on 8 vCPUs (Intel Xeon).", "single points in HSE06, DD-PBE0, HISS, with the search for lower states, in our DFT code, 2 runs (180 to 182 atoms): 38 to 40 s each on one H200.", "HSE06 relaxation and single point, in our DFT code, 2 runs (180 to 182 atoms): 26 to 27 s each on one H200.", "r²SCAN force constants by finite differences, in our DFT code (182 atoms): 541 s on 8 vCPUs (AMD EPYC).", "the molecule H₂ in each method, in our DFT code (2 atoms): 47 s on one H200.", "r²SCAN relaxation and single point, in our DFT code (180 atoms): 20 s on one H200.", "single points in r²SCAN, HSE06, DD-PBE0, HISS, with the search for lower states, in our DFT code (180 atoms): 137 s on one H200.", "single points in HSE06, with the search for lower states, in our DFT code (180 atoms): 42 s on one H200."]}